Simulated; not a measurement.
{"formula": "Si2CN4", "space_group": "Aea2", "property": "a dopant's or impurity's charge states, levels and formation energy", "of": {"defect": "Ge on C's site"}, "series": ["Guests on C's site in Si2CN4 (Aea2)", "Ge on C's site in different crystals"], "results": {"r²SCAN": {"method": {"name": "r²SCAN supercell at one k-point, searched from several starting structures in PBEsol, corrected for its size, and set against HSE06's band edges, with the energies of the states that are stable or nearly so from a larger supercell of 168 atoms", "program": "VASP 6.6.1 for the supercells and the alignment of the band edges, and our DFT code for the host's permittivities, gap in HSE06 and competing phases, with our own scripts for the search, the relaxations and the size correction", "known_error": "As it's run here, against 16 measured levels of s and p elements on a site (12 in Si or Ge), this method was 0.09 eV off on average, or 7% of the gap (34% at worst), where guessing mid-gap is 31% off. That passed our mark. It gave no value for 2 more. The tests of the method as it's run here weren't blind: the calculation, and our rules for which values count, were refined after results on those cases had been seen, though nothing was fitted to them. Localised holes have come out as much as 0.8 eV too deep, which for Zn in Ga₂O₃ was 108% of the measured depth. Formation energies were checked only for 8 interstitial 3d metals in Si, and were 0.43 eV (16%) from measured ones on average, and mostly too low.", "formation_energies": "They are VASP's, all lowered by 0.09 eV, which is our DFT code's difference from it on single points at a charge of −1, each with its own elements. That is because VASP's PAW files here are lighter."}, "values": {"host_band_gap_in_HSE06_eV": 5.77, "stable_charges": [1, 0, -1, -2], "further_charges_may_be_stable": true, "transition_levels": [{"charges": "+1/0", "rests_on": "the carrier's orbital in the distorted cell without it, which avoids self-interaction", "above_valence_band_eV": 0.8, "below_conduction_band_eV": 4.98, "kind": "hole localised at the defect"}, {"charges": "0/-1", "above_valence_band_eV": 2.79, "below_conduction_band_eV": 2.98}, {"charges": "-1/-2", "above_valence_band_eV": 4.01, "below_conduction_band_eV": 1.76}], "formation_energy_with_fermi_level_at_valence_band_top_eV": {"+1": 2.87, "0": 3.67, "-1": 6.46, "-2": 10.47}, "formation_energy_with_fermi_level_in_mid_gap_eV": 3.57, "growth_for_these_energies": {"chemical_potentials_from_elements_at_0_K_eV": {"Ge": -0.4, "C": 0.0}, "in_equilibrium_with": ["the phases into which the crystal would decompose, in its place", "elemental C", "solid GeSi₂N₄ (structure from our own calculations)", "solid Si₃N₄ from the Materials Project"]}, "unpaired_electrons": {"+1": 1, "0": 0, "-1": 1, "-2": 0}, "capture_of_a_carrier": {"charge_before": 0, "captures": "electron", "zero_phonon_line_eV": 2.98, "relaxation_energy_eV": 1.63, "mean_phonon_energy_meV": 66, "huang_rhys_factor": 24.9, "classical_barrier_to_nonradiative_capture_eV": 0.28, "emission_peak_if_radiative_eV": 1.35, "emission_width_at_300_K_eV": 0.83}}, "bader_charges": {"method": "Bader's partition of r²SCAN's density in our DFT code, on VASP's structures and spins, in units of e. They are usually much smaller than formal charges.", "by_the_cell's_charge": {"0": {"guest": 1.67, "atom_that_it_replaces": 1.94, "nearest_neighbours": [{"element": "N", "count": 2, "mean_charge": -1.65, "in_the_perfect_crystal": -1.81}]}, "−1": {"guest": 1.31, "atom_that_it_replaces": 1.94, "nearest_neighbours": [{"element": "N", "count": 2, "mean_charge": -1.82, "in_the_perfect_crystal": -1.81}]}, "−2": {"guest": 1.03, "atom_that_it_replaces": 1.94, "nearest_neighbours": [{"element": "N", "count": 2, "mean_charge": -2.04, "in_the_perfect_crystal": -1.81}]}, "−4": {"guest": 1.65, "atom_that_it_replaces": 1.94, "nearest_neighbours": [{"element": "C", "count": 2, "mean_charge": 1.04, "in_the_perfect_crystal": 1.94}, {"element": "N", "count": 2, "mean_charge": -2.09, "in_the_perfect_crystal": -1.81}]}}}, "second_code": {"method": "Our DFT code repeated the stable states in r²SCAN as single points on VASP's structures and spins, with its own PAW files and its own energies of the elements. It then searched each for a lower electronic state, with the spin free and the atoms held. The structures, the band edges, any change in a larger supercell and any hydrogen-like estimate are taken from the first calculation, so those aren't checked. For a localised carrier only the closed shell at its structure was repeated, since its energy is taken from that.", "levels_above_valence_band": {"(+1/0)": {"VASP_eV": 0.8, "dft_eV": 0.74, "difference_as_percent_of_the_gap": -1.0}, "(0/−1)": {"VASP_eV": 2.79, "dft_eV": 2.85, "difference_as_percent_of_the_gap": 1.1}, "(−1/−2)": {"VASP_eV": 4.01, "dft_eV": 4.09, "difference_as_percent_of_the_gap": 1.4}}, "formation_energy_from_the_elements_in_mid_gap": {"VASP_eV": 3.27, "dft_eV": 3.18, "difference_as_percent": -2.9}, "search_by_charge": {"0": "It found no state more than 0.05 eV lower.", "−1": "It found no state more than 0.05 eV lower.", "−2": "It found no state more than 0.05 eV lower.", "−4": "It found no state more than 0.05 eV lower."}}, "g0w0": {"method": "Our DFT code ran G₀W₀ from r²SCAN, without spin–orbit coupling, on the host's own cell, with a k-mesh of 3×3×3, and on the defect's closed shells, with the supercell's 84 sites and one k-point. A closed shell's quasiparticle gives the level with the atoms held, and our own code corrects that for the cell's size, taking its charge as a point. VASP's energy of the relaxation that follows is added where an electron leaves, and subtracted where one arrives. A level that takes several electrons at once is the mean of its steps. These levels weren't converged in the cell's size or checked against measurements, and a d or f level can depend strongly on the functional from which G₀W₀ starts.", "host's_gap_eV": 7.07, "levels": {"(0/−1)": {"r²SCAN's_level_as_percent_of_HSE06's_gap": 48, "G₀W₀'s_level_above_its_valence_band_eV": 3.31, "as_percent_of_its_gap": 47, "steps": [{"from_charge": 0, "to_charge": -1, "G₀W₀'s_level_with_the_atoms_held_eV": 4.88, "r²SCAN's_relaxation_energy_eV": 1.63, "change_in_a_larger_supercell_eV": 0.06}]}, "(−1/−2)": {"r²SCAN's_level_as_percent_of_HSE06's_gap": 70, "G₀W₀'s_level_above_its_valence_band_eV": 4.64, "as_percent_of_its_gap": 66, "steps": [{"from_charge": -2, "to_charge": -1, "G₀W₀'s_level_with_the_atoms_held_eV": 3.49, "r²SCAN's_relaxation_energy_eV": 1.13, "change_in_a_larger_supercell_eV": 0.02}]}}}}, "HSE06": {"method": {"name": "HSE06 supercell at one k-point, with the atoms relaxed from where r²SCAN left them after a search in PBEsol, and also from where the other hybrid did, and corrected for its size, with r²SCAN's changes of energy in a larger supercell of 168 atoms", "program": "Our DFT code, after the semilocal runs in VASP 6.6.1, with our own scripts for the search, the relaxations and the size correction", "known_error": "As it's run here, against 18 measured levels of s and p elements on a site (13 in Si or Ge), this method was 0.08 eV off on average, or 9% of the gap (36% at worst), and mostly too high, where guessing mid-gap is 32% off. That passed our mark. The tests of the method as it's run here weren't blind: the calculation, and our rules for which values count, were refined after results on those cases had been seen, though nothing was fitted to them. It usually binds a localised hole less deeply than the study in r²SCAN does."}, "values": {"host_band_gap_eV": 5.78, "stable_charges": null, "transition_levels": [{"charges": "+1/0", "above_valence_band_eV": 0.33, "below_conduction_band_eV": 5.45}, {"charges": "0/-1", "above_valence_band_eV": 2.88, "below_conduction_band_eV": 2.9}, {"charges": "-1/-2", "above_valence_band_eV": 4.04, "below_conduction_band_eV": 1.75}, {"charges": "-2/-4", "above_valence_band_eV": null, "below_conduction_band_eV": null}]}}, "DD-RSH-CAM": {"method": {"name": "DD-RSH-CAM supercell at one k-point, with the atoms relaxed from where r²SCAN left them after a search in PBEsol, and also from where the other hybrid did, and corrected for its size, with r²SCAN's changes of energy in a larger supercell of 168 atoms", "program": "Our DFT code, after the semilocal runs in VASP 6.6.1, with our own scripts for the search, the relaxations and the size correction", "known_error": "As it's run here, against 16 measured levels of s and p elements on a site (13 in Si or Ge), this method was 0.10 eV off on average, or 10% of the gap (42% at worst), and mostly too high, where guessing mid-gap is 31% off. That passed our mark. It gave no value for 2 more. The tests of the method as it's run here weren't blind: the calculation, and our rules for which values count, were refined after results on those cases had been seen, though nothing was fitted to them. Localised holes have come out over 1 eV too deep, which for Li in MgO is over 150% of the measured depth."}, "values": {"host_band_gap_eV": 7.46, "stable_charges": null, "transition_levels": [{"charges": "+2/+1", "above_valence_band_eV": 0.52, "below_conduction_band_eV": 6.93}, {"charges": "+1/0", "above_valence_band_eV": 1.3, "below_conduction_band_eV": 6.16}, {"charges": "0/-1", "above_valence_band_eV": 3.74, "below_conduction_band_eV": 3.72}, {"charges": "-1/-2", "above_valence_band_eV": 5.27, "below_conduction_band_eV": 2.19}, {"charges": "-2/-4", "above_valence_band_eV": null, "below_conduction_band_eV": null}]}}}, "formation_energy_from_the_elements_in_mid_gap": {"about": "The guest comes from its element at 0 K, and any atom that it replaces returns to its own, so no compound limits their chemical potentials. The Fermi level is in the middle of HSE06's gap, and each method has its own lowest charge there. The elements have r²SCAN's structures and magnetic orders in each method, but for weak moments and moves worth under 0.05 eV, and any change that r²SCAN found in a larger supercell is added in each. Unless it's noted otherwise, the r²SCAN and rev-vdW-DF2 values are VASP's, shifted by our DFT code's difference from it on single points in r²SCAN. The HSE06 value comes from the same code and supercells as its levels, with no dispersion forces. The rev-vdW-DF2 value comes from single points in VASP on r²SCAN's structures and spins, at each charge within 0.5 eV of the lowest in r²SCAN. HSE06's and rev-vdW-DF2's formation energies haven't been checked against measurements.", "r²SCAN": {"program": "VASP, shifted towards our DFT code", "charge": -1, "energy_eV": 3.18}, "HSE06": {"no_value": "It isn't settled in this method."}, "rev-vdW-DF2": {"program": "VASP, shifted towards our DFT code", "charge": -1, "energy_eV": 3.04}, "agreement": {"on_the_sign": "they agree", "spread_eV": 0.14, "spread_as_percent_of_the_mean_size": 5}}, "explaining_quantities": {"about": "These are for the first supercell, and the charges that came out stable, except those whose energy is only an estimate. Each functional relaxes from the last one's structure, and stops once it's predicted to gain under 8 meV more (16 in r²SCAN, after its first step), so distances may be a few hundredths of an Å off its own minimum, or still the last one's. One k-point can split bonds that should be equal, by as much as 6% for a soft centre in a narrow gap, and so a splitting of that size doesn't show a real distortion. A guest's move off its site may be false too. Orbitals are Kohn–Sham ones at the supercell's one k-point, which misses the band edges, and count from that functional's own valence-band top with no correction for the cell's charge, so they aren't transition levels. The nearest atoms needn't all be bonded.", "host_band_edges_on_r²SCAN's_structure_with_the_mean_potentials_aligned": {"r²SCAN": {"valence_band_top_eV": 0.0, "conduction_band_bottom_eV": 4.94}, "HSE06": {"valence_band_top_eV": -0.61, "conduction_band_bottom_eV": 5.17}}, "host_static_permittivity_in_r²SCAN_principal_values": [5.0, 5.1, 8.9], "r²SCAN": {"moments_and_shares": "within VASP's atomic spheres", "nearest_atoms_of_the_replaced_atom_Å": {"N": [1.21, 1.21]}, "by_charge": {"+1": {"nearest_atoms_Å": {"N": [1.7, 1.74, 2.06]}, "guest_off_its_site_Å": 1.0, "largest_move_of_a_host_atom_Å": 0.87, "percent_of_the_trapped_carrier_on_the_guest": 6}, "0": {"nearest_atoms_Å": {"N": [1.67, 1.67]}, "guest_off_its_site_Å": 0.28, "largest_move_of_a_host_atom_Å": 0.65, "the_cell's_moment_μB": 0, "highest_filled_orbital": {"eV": -0.01, "percent_on_the_guest": 0}, "lowest_empty_orbital": {"eV": 2.72, "percent_on_the_guest": 43}}, "-1": {"nearest_atoms_Å": {"N": [1.74, 1.74]}, "guest_off_its_site_Å": 0.67, "largest_move_of_a_host_atom_Å": 0.42, "the_cell's_moment_μB": 1, "moment_on_the_guest_μB": 0.24, "highest_filled_orbital": {"eV": 1.68, "percent_on_the_guest": 38}, "lowest_empty_orbital": {"eV": 2.98, "percent_on_the_guest": 42}}, "-2": {"nearest_atoms_Å": {"N": [1.8, 1.91]}, "guest_off_its_site_Å": 1.31, "largest_move_of_a_host_atom_Å": 1.18, "the_cell's_moment_μB": 0, "highest_filled_orbital": {"eV": 2.19, "percent_on_the_guest": 37}, "lowest_empty_orbital": {"eV": 4.85, "percent_on_the_guest": 39}}, "-4": {"is_settled": false, "nearest_atoms_Å": {"N": [1.82, 1.85], "C": [2.12, 2.13]}, "guest_off_its_site_Å": 1.43, "largest_move_of_a_host_atom_Å": 1.04, "the_cell's_moment_μB": 0, "highest_filled_orbital": {"eV": 2.43, "percent_on_the_guest": 13}, "lowest_empty_orbital": {"eV": 5.04, "percent_on_the_guest": 1}}}}, "HSE06": {"moments_and_shares": "Hirshfeld's and Voronoi's, in our DFT code", "nearest_atoms_of_the_replaced_atom_Å": {"N": [1.2, 1.2]}, "by_charge": {"+1": {"is_settled": false, "nearest_atoms_Å": {"N": [1.69, 1.73, 2.03]}, "guest_off_its_site_Å": 1.01, "largest_move_of_a_host_atom_Å": 0.87, "the_cell's_moment_μB": 1, "moment_on_the_guest_μB": -0.02, "highest_filled_orbital": {"eV": -0.05, "percent_on_the_guest": 1}, "lowest_empty_orbital": {"eV": 1.41, "percent_on_the_guest": 6}}, "0": {"is_settled": false, "nearest_atoms_Å": {"N": [1.65, 1.65]}, "guest_off_its_site_Å": 0.19, "largest_move_of_a_host_atom_Å": 0.64, "the_cell's_moment_μB": 0, "highest_filled_orbital": {"eV": -0.04, "percent_on_the_guest": 0}, "lowest_empty_orbital": {"eV": 3.96, "percent_on_the_guest": 41}}, "-1": {"is_settled": false, "nearest_atoms_Å": {"N": [1.72, 1.72]}, "guest_off_its_site_Å": 0.64, "largest_move_of_a_host_atom_Å": 0.41, "the_cell's_moment_μB": 1, "moment_on_the_guest_μB": 0.43, "highest_filled_orbital": {"eV": 1.87, "percent_on_the_guest": 37}, "lowest_empty_orbital": {"eV": 3.96, "percent_on_the_guest": 40}}, "-2": {"is_settled": false, "nearest_atoms_Å": {"N": [1.79, 1.9]}, "guest_off_its_site_Å": 1.31, "largest_move_of_a_host_atom_Å": 1.18, "the_cell's_moment_μB": 0, "highest_filled_orbital": {"eV": 2.37, "percent_on_the_guest": 36}, "lowest_empty_orbital": {"eV": 5.79, "percent_on_the_guest": 27}}, "-4": {"is_settled": false, "nearest_atoms_Å": {"N": [1.79, 1.83], "C": [2.09, 2.11]}, "guest_off_its_site_Å": 1.39, "largest_move_of_a_host_atom_Å": 1.02, "the_cell's_moment_μB": 0, "highest_filled_orbital": {"eV": 2.47, "percent_on_the_guest": 8}, "lowest_empty_orbital": {"eV": 5.92, "percent_on_the_guest": 1}}}}, "DD-RSH-CAM": {"moments_and_shares": "Hirshfeld's and Voronoi's, in our DFT code", "nearest_atoms_of_the_replaced_atom_Å": {"N": [1.19, 1.19]}, "by_charge": {"+2": {"is_settled": false, "nearest_atoms_Å": {"N": [1.72, 1.74, 1.85]}, "guest_off_its_site_Å": 0.96, "largest_move_of_a_host_atom_Å": 0.91, "the_cell's_moment_μB": 2, "moment_on_the_guest_μB": 0.08, "highest_filled_orbital": {"eV": -0.08, "percent_on_the_guest": 0}, "lowest_empty_orbital": {"eV": 2.85, "percent_on_the_guest": 15}}, "+1": {"is_settled": false, "nearest_atoms_Å": {"N": [1.67, 1.74, 1.97]}, "guest_off_its_site_Å": 1.01, "largest_move_of_a_host_atom_Å": 0.8, "the_cell's_moment_μB": 1, "moment_on_the_guest_μB": -0.01, "highest_filled_orbital": {"eV": -0.07, "percent_on_the_guest": 1}, "lowest_empty_orbital": {"eV": 3.45, "percent_on_the_guest": 11}}, "0": {"is_settled": false, "nearest_atoms_Å": {"N": [1.63, 1.63]}, "guest_off_its_site_Å": 0.15, "largest_move_of_a_host_atom_Å": 0.61, "the_cell's_moment_μB": 0, "highest_filled_orbital": {"eV": -0.07, "percent_on_the_guest": 0}, "lowest_empty_orbital": {"eV": 5.62, "percent_on_the_guest": 42}}, "-1": {"is_settled": false, "nearest_atoms_Å": {"N": [1.7, 1.7]}, "guest_off_its_site_Å": 0.61, "largest_move_of_a_host_atom_Å": 0.4, "the_cell's_moment_μB": 1, "moment_on_the_guest_μB": 0.44, "highest_filled_orbital": {"eV": 2.0, "percent_on_the_guest": 41}, "lowest_empty_orbital": {"eV": 5.63, "percent_on_the_guest": 41}}, "-2": {"is_settled": false, "nearest_atoms_Å": {"N": [1.77, 1.88]}, "guest_off_its_site_Å": 1.32, "largest_move_of_a_host_atom_Å": 1.14, "the_cell's_moment_μB": 0, "highest_filled_orbital": {"eV": 2.71, "percent_on_the_guest": 40}, "lowest_empty_orbital": {"eV": 7.45, "percent_on_the_guest": 31}}, "-4": {"is_settled": false, "nearest_atoms_Å": {"N": [1.77, 1.83], "C": [2.07, 2.12]}, "guest_off_its_site_Å": 1.36, "largest_move_of_a_host_atom_Å": 0.97, "the_cell's_moment_μB": 0, "highest_filled_orbital": {"eV": 2.6, "percent_on_the_guest": 8}, "lowest_empty_orbital": {"eV": 7.59, "percent_on_the_guest": 1}}}}}, "structure": {"host": {"relaxed_in": "r²SCAN", "relaxed_by": "our DFT code", "cell": {"a": 5.467, "b": 13.926, "c": 4.85}, "sites": [["Si", "8b", 0.097, 0.2023, 0], ["C", "4a", 0, 0, 0.0491], ["N", "8b", 0.0282, 0.0856, 0.0553], ["N", "8b", 0.1257, 0.228, 0.6543]], "starting_structure": "a calculated one from the Materials Project"}, "defect_in_r²SCAN": {"supercell_vectors_Å": [[10.935, 0.0, 0.0], [5.467, -6.963, -7.274], [5.467, 6.963, -7.274]], "the_16_nearest_atoms_from_the_guest_by_charge_Å": {"+1": [["N", 0.68, -1.23, 0.96], ["N", -0.02, 1.71, 0.3], ["N", -1.48, -0.69, -1.26], ["C", -2.13, 0.37, -1.52], ["Si", -0.02, -2.78, 0.68], ["N", -0.25, -3.07, -1.02], ["Si", 0.87, 3.16, 0.59], ["N", -2.62, 1.44, -1.63], ["N", 2.76, 1.43, -1.5], ["C", 3.11, 0.27, -1.55], ["Si", -1.68, -2.51, -1.75], ["N", -1.59, -2.93, 1.39], ["N", 3.41, -0.89, -1.53], ["N", 1.12, 3.58, -1.06], ["C", -2.31, 0.28, 3.26], ["C", 0.45, 0.29, -4.01]], "0": [["N", -0.35, 1.58, 0.43], ["N", 0.36, -1.57, 0.44], ["Si", -0.45, -3.01, 0.06], ["Si", 0.46, 3.01, 0.06], ["N", -2.32, -1.14, -2.0], ["N", 2.36, 1.17, -2.02], ["C", -2.66, 0.02, -2.12], ["C", 2.67, 0.0, -2.13], ["N", -0.69, -3.29, -1.63], ["N", 0.7, 3.3, -1.63], ["N", 2.92, -1.17, -2.17], ["N", -2.93, 1.18, -2.17], ["C", -2.75, -0.01, 2.7], ["N", -2.01, -3.19, 0.78], ["C", 2.76, 0.03, 2.71], ["N", 2.02, 3.2, 0.78]], "-1": [["N", 0.03, -1.45, 0.96], ["N", -0.06, 1.46, 0.95], ["Si", 0.47, 2.93, 0.47], ["Si", -0.5, -2.93, 0.47], ["C", 2.75, 0.04, -1.78], ["C", -2.77, -0.02, -1.77], ["N", 2.57, 1.23, -1.72], ["N", -2.58, -1.21, -1.71], ["N", -0.72, -3.26, -1.23], ["N", 0.7, 3.27, -1.23], ["N", 2.93, -1.16, -1.77], ["N", -2.96, 1.17, -1.77], ["N", 2.03, 3.28, 1.18], ["N", -2.06, -3.28, 1.18], ["Si", 2.19, 2.86, -1.98], ["Si", -2.21, -2.85, -1.98]], "-2": [["N", 0.51, 0.86, -1.5], ["N", -0.74, -1.68, -0.52], ["C", -2.64, -0.13, 1.35], ["Si", 0.83, 2.47, -1.56], ["N", -2.43, -1.31, 1.49], ["C", 3.04, -0.09, 1.18], ["Si", -1.75, -2.75, 0.7], ["N", -2.95, 1.04, 1.3], ["Si", -0.42, -3.06, -1.42], ["N", 2.99, 1.11, 1.24], ["C", 0.21, -0.11, 3.54], ["N", 3.11, -1.3, 1.18], ["N", 0.98, 3.05, 1.66], ["N", -0.38, 3.54, -0.78], ["N", 0.23, 1.1, 3.58], ["N", -0.38, -3.35, 1.68]], "-4, not settled": [["N", 1.5, 1.02, -0.13], ["N", 0.54, -1.71, 0.46], ["C", -1.15, 0.01, 1.78], ["C", -1.04, -0.08, -1.86], ["N", -1.32, -1.18, 2.3], ["N", -1.22, -1.26, -2.4], ["N", -1.51, 1.04, -2.37], ["N", -1.57, 1.11, 2.36], ["Si", -0.57, -2.62, 1.73], ["Si", 1.91, 2.56, -0.4], ["Si", 0.77, -3.13, -0.35], ["N", -2.0, 3.14, 0.35], ["N", 0.77, 3.74, 0.33], ["Si", -1.82, 2.69, 2.03], ["N", 0.74, -3.29, -2.07], ["N", -0.61, -3.89, 0.39]]}}}, "notes": {"on all the methods": ["Charges from +2 to −4 were calculated, in a supercell of 84 atoms whose images lie 10.9 Å apart. There, at one mean-value k-point, away from Γ, VASP relaxed 122 defect structures with PBEsol, and then, with r²SCAN, the best at each charge that the defect held. A relaxation stops, often at its first step in the second functional, once it is predicted to gain under 4 meV more in the first or 8 meV in the second (16 after its first step), and that gain is counted. One that runs out of steps may have up to 50 meV left. The size correction (after Kumagai and Oba) uses a static permittivity of 5.0 to 8.9 by axis. Of the structures in PBEsol, 76 began from random distortions, at charges of +2, +1, 0, −1, −2, −3 and −4, and 15 of these came to no usable end. Where PBEsol left other forms near the best there, the lowest few were relaxed in r²SCAN too. Last, twelve in PBEsol began from the best structure of a nearby charge. That stage, with its finds carried to nearby charges, lowered the first supercell's own state by 0.26 eV at −3 and 0.39 eV at −4. Since the first supercell's size can decide between close structures, four more of them, at charges of −1 and −2, were relaxed in r²SCAN in a larger one too. So was one that came of relaxing a winner's structure at a nearby charge in the first supercell, at a charge of 0. For the charge −2 such a structure lies 0.10 eV (2% of HSE06's gap) below the earlier choice there, and 0.12 eV below it in the first supercell. It takes that one's place in both cells. A structure that was replaced didn't go on to the hybrids, in which it could be the lower.", "An electron that might trap itself beside it wasn't sought.", "Only the nearest neighbours are listed, so longer bonds may be left out.", "Every value leaves out spin–orbit coupling, which in r²SCAN hardly changes the host's gap.", "The host was relaxed with its symmetry kept. On a coarser k-mesh that both codes took, VASP's gap with the supercell's PAW files differs from our DFT code's in HSE06 by +0.001 eV (+0.0%), and in DD-RSH-CAM by +0.026 eV (+0.4%).", "DD-RSH-CAM's share of exact exchange comes from the electronic permittivity in r²SCAN, and wasn't made self-consistent. Fitted to the screening in the random-phase approximation on r²SCAN's bands, its inverse range is 1.31 Å⁻¹.", "The search can still miss a lower structure. In 91 settled defects of a random sample, twelve further random starting structures at each charge that they held lowered the least energy at some Fermi level by over 0.1 eV in 11, in r²SCAN's first supercell. The median of those falls was 0.4 eV (17% of the gap), and the largest 1.9 eV. Counting unstable charges too, 27 of 424 states fell by over 0.1 eV. This record's values include no such further random structures.", "At a charge of −3 and −4, the stage with random starts replaced the search's earlier state, for a gain of under 0.5 eV. That earlier state didn't go on to any larger supercell or hybrid, where it could be the lower. ", "To scale any error here, 0.1 eV is 1.7% of this crystal's gap in HSE06. The tests and other runs of ours that the methods' notes cite mostly used earlier builds of the programs."], "on r²SCAN": ["Aligned by the mean electrostatic potential, HSE06's valence-band top lies 0.61 eV below r²SCAN's, and its conduction-band bottom 0.23 eV above r²SCAN's, whose gap is 4.94 eV with the supercell's settings. Unless it is said below, a deep level stays put while those edges move, so its depth changes by that edge's shift.", "With r²SCAN, VASP also relaxed the states that are stable or nearly so in a larger supercell, of 168 atoms whose images lie 13.9 Å apart, and corrected them likewise. That changed their energies by −0.09 eV at +1, −0.14 eV at +1 with the hole trapped, −0.04 eV at 0, +0.02 eV at −1, +0.04 eV at −2, +0.01 eV at −3 and 0.00 eV at −4. The results include those changes, while the structures and the relaxation that follows a capture are the first cell's. Any other charge takes the change of the nearest one that was repeated without a trapped carrier, or of that one's earlier structure where the larger cell chose another. Counting from the valence-band top, and with the structures that the larger cell chose, the first cell alone gave (+1/0) at 0.70 eV; (0/−1) at 2.73 eV; (−1/−2) at 4.00 eV; (−2/−4) at 5.35 eV. Not all of that is settled.", "At the level (+1/0) the hole is localised on a single N (one with 1 Ge and 1 Si neighbours). Its energy is taken from the orbital that it empties, in the distorted cell with that orbital filled, since r²SCAN would spread it out, and moves with the valence-band top from r²SCAN to HSE06.", "At a charge of 0, it has 2 N at 1.67 Å, where C had 2 N at 1.20 Å, and lies 0.3 Å off the site. At a charge of −1, with one unpaired electron and 94% of the atoms' spin on one Ge and two N, it has 2 N at 1.74 Å, where C had 2 N at 1.20 Å, and lies 0.7 Å off the site. At a charge of −2, it has 2 N at 1.80 to 1.91 Å, where C had 2 N at 1.20 Å, and lies 1.3 Å off the site, and one N atom has moved 1.2 Å away from the defect's site. At a charge of −4, it has 2 N at 1.82 to 1.85 Å and 2 C at 2.13 Å, where C had 2 N at 1.20 Å, and lies 1.4 Å off the site, and 2 N atoms have moved 0.8 to 1.0 Å away from the defect's site. At a charge of +1 the defect has the localised hole. 51% of its orbital is on one N, with 34% in all on two more N nearby. The first N's bond to Ge, of 1.67 Å, lengthens by 0.07 Å, and its bond to Si, of 1.69 Å, lengthens by 0.04 Å. The angle between those two bonds opens from 130° to 148°. A bond forms between one Ge and one N, which close from 3.27 to 2.06 Å.", "By these energies the crystal can't form from N₂ at 1000 K and 1 bar (−1.03 eV for N), so, of the growths that its competing phases allow, the one that needs the least of that gas is taken, whether or not it is the best. These energies put the crystal 82 meV per atom above its competing phases of other formulas, so it is taken as level with them, which narrows the chemical potentials' range or fixes them.", "At a charge of 0 the defect can capture an electron from the conduction-band bottom, which frees 2.98 eV. The atoms then move, by 4.4 amu^½ Å in mass-weighted distance, and give 1.63 eV to phonons, so the emission peaks at 1.35 eV. Of that relaxation, 0.25 eV is the correction for the cell's size, mostly for the ions' polarisation beyond it. The motion and its forces are only those within the cell. By the forces that set off that motion, the phonons' mean energy is 66 meV, and so the Huang–Rhys factor is 25. That makes the band 0.77 eV wide at half its height in the cold, and 0.83 eV at 300 K. The two states' parabolas cross 0.28 eV up, which is the classical barrier to capture without light. Any error in HSE06's gap passes into these energies. Stiff modes rule the phonons' mean energy, so the Huang–Rhys factor is a lower bound. The electron is taken from its band's edge, though by this method it first traps itself in this crystal, by 1.38 eV, which would lower the zero-phonon line by as much. In our tests of an earlier version of this method in GaN, emission peaks were 0.15 to 0.9 eV too low, or 4 to 26% of its gap.", "At a charge of −4, but for the move of the conduction-band bottom to HSE06's, electrons are bound hardly more deeply than in the perfect crystal, if at all, and may lie on the host. So that charge isn't counted. By this method a hole also traps itself in the perfect crystal, by 0.30 eV, so no more than the rest of its depth binds it to the defect. Whether a charge more negative than −2 is stable isn't known, since that turns on an energy that this method can't give.", "These numbers aren't settled, and are only for information. With the Fermi level at the valence-band top, the formation energy came out at 16.18 eV at a charge of −3 and 21.14 eV at −4. Counted from the valence-band top, the runs put the level (−2/−4) at 5.33 eV.", "With the Fermi level less than 0.54 eV below the conduction-band bottom its energy is below zero, so it would form until it had pushed the Fermi level back. No growth is in equilibrium with so unstable a crystal. ", "The supercell's shape and volume were held, and the strain around this Ge reaches its images, so the formation energies may be too high or too low.", "HSE06 often makes so wide a gap too narrow, by a few tenths of an eV or, in the widest, by over 2 eV, so levels may lie further from one edge or both than is given, and one just inside the true gap may be missed. The edges' error also passes into the formation energies of charged states, and of those with a shallow or localised carrier.", "The chemical potentials rest on energies at 0 K in r²SCAN, by our DFT code, of the elements, the host and any competing phases, each relaxed within its symmetry and searched for lower magnetic states in small cells. Those phases were picked from lists of known and predicted crystals by earlier calculations and learned potentials' estimates, so one may have been missed. Unmeasured cells that seem to be only the host with a little of the guest weren't counted.", "The potentials depend on a compound of which our lists have no measured structure. If it isn't really so stable, the defect would usually cost less."], "on HSE06": ["Our DFT code then relaxed the perfect cell and nine of the defect's structures in HSE06, on the same lattice. The perfect cell's atoms moved by up to 0.01 Å, which gained 0.07 eV, and the defect's structures were given the same moves beforehand. The valence-band top and the gap of 5.78 eV are HSE06's by our DFT code for the crystal's own cell, whose atoms were relaxed likewise, but on a k-mesh and with its symmetry kept. That widened the gap by 0.01 eV.", "The study in r²SCAN has these doubts. At a charge of −4, but for the move of the conduction-band bottom to HSE06's, electrons are bound hardly more deeply than in the perfect crystal, if at all, and may lie on the host. So that charge isn't counted. By this method a hole also traps itself in the perfect crystal, by 0.30 eV, so no more than the rest of its depth binds it to the defect. Whether a charge more negative than −2 is stable isn't known, since that turns on an energy that this method can't give. The hybrid started only from its structures and what those became in the other hybrid, so a level beside a charge of −4 isn't settled here either.", "At each structure's end our DFT code searched for a lower electronic state, with the net spin free. The atoms were held in that search, so it can miss a state that is lower only once they have moved. At a charge of +2 the state that counts is that search's, with opposed moments and no net spin, and lies 0.49 eV below the state with no net spin from which the search began, which is part of its gain on relaxing.", "At a charge of +2 the defect was also relaxed from the structure and spin that it has in DD-RSH-CAM, which gave no clearly lower state that it holds tightly.", "With r²SCAN, VASP also relaxed the states that are stable or nearly so in a larger supercell, of 168 atoms whose images lie 13.9 Å apart, and corrected them likewise. That changed their energies by −0.14 eV at +1, −0.04 eV at 0, +0.02 eV at −1, +0.04 eV at −2, +0.01 eV at −3 and 0.00 eV at −4. HSE06 wasn't run in that cell, and its energies at those charges are given the same changes. Any other charge takes the change of the nearest one that was repeated without a trapped carrier, or of that one's earlier structure where the larger cell chose another. Where its own hole is spread and not trapped, that state takes the change of the one without it.", "As the Fermi level rises through the gap, the defect's charge seems to go from +1 to 0, then −1, then −2, then −4. (+1/0) lies 0.33 eV above the valence-band top and 5.45 eV below the conduction-band bottom. (0/−1) lies 2.88 eV above the valence-band top and 2.90 eV below the conduction-band bottom. (−1/−2) lies 4.04 eV above the valence-band top and 1.75 eV below the conduction-band bottom. (−2/−4) isn't settled, and came out 5.28 eV above the valence-band top and 0.50 eV below the conduction-band bottom. It takes more than one electron at once (negative U), and there the charge −3 lies 0.54 eV higher.", "Counting from the valence-band top, the study from r²SCAN's energies, in HSE06's gap of 5.77 eV on r²SCAN's structure, has (+1/0) at 0.80 eV; (0/−1) at 2.79 eV; (−1/−2) at 4.01 eV; (−2/−4) at 5.33 eV. That study's energy at a charge of +1 isn't plain r²SCAN's, whose self-interaction tends to spread a carrier. The trapped hole's energy is taken from its orbital, as calculated in the same structure without that carrier. Not all of that study's levels are settled.", "At a charge of 0, it has 2 N at 1.65 Å, where C had 2 N at 1.20 Å. At a charge of +1, with one unpaired electron and 55% of the atoms' spin on one N, it has 3 N at 1.69 to 2.03 Å, where C had 2 N at 1.20 Å, and lies 1.0 Å off the site, and 2 N atoms have moved 0.8 to 0.9 Å off their sites. At a charge of −1, with one unpaired electron and 83% of the atoms' spin on one Ge and two N, it has 2 N at 1.72 Å, where C had 2 N at 1.20 Å, and lies 0.6 Å off the site. At a charge of −2, it has 2 N at 1.79 to 1.90 Å, where C had 2 N at 1.20 Å, and lies 1.3 Å off the site, and one N atom has moved 1.2 Å away from the defect's site. At a charge of −4, it has 2 N at 1.79 to 1.83 Å and 2 C at 2.09 to 2.11 Å, where C had 2 N at 1.20 Å, and lies 1.4 Å off the site, and one N atom has moved 1.0 Å away from the defect's site.", "At a charge of +2 it can rearrange, but the best such structure that was found misses being stable by 0.37 eV where it comes nearest: it has 3 N at 1.72 to 1.91 Å, where C had 2 N at 1.20 Å, and lies 0.9 Å off the site, and one N atom has moved 0.9 Å towards the defect's site.", "The defect's own relaxation in HSE06 gained 0.55 eV at +2, 0.04 eV at +1, 0.03 eV at 0, 0.02 eV at −1, 0.03 eV at −2, 0.05 eV at −3 and 0.05 eV at −4. With self-interaction taken out, the study in r²SCAN traps a hole 0.80 eV from the valence-band top, at a charge of +1. Methods can differ by half an eV or more on such a carrier, even on one structure.", "At a charge of 0 the defect can capture an electron from the conduction-band bottom, which frees 2.90 eV. Of that relaxation, 0.25 eV is the correction for the cell's size, mostly for the ions' polarisation beyond it. The motion and its forces are only those within the cell. By the forces that set off that motion, the phonons' mean energy is 62 meV, and so the Huang–Rhys factor is 29. That makes the band 0.79 eV wide at half its height in the cold, and 0.86 eV at 300 K. The two states' parabolas cross 0.17 eV up, which is the classical barrier to capture without light. Any error in HSE06's gap passes into these energies. Stiff modes rule the phonons' mean energy, so the Huang–Rhys factor is a lower bound. This hybrid's light, as it's calculated here, wasn't checked against measurement.", "HSE06 often makes so wide a gap too narrow, by a few tenths of an eV or, in the widest, by over 2 eV, so levels may lie further from one edge or both than is given, and one just inside the true gap may be missed.", "The search can miss holes that are trapped on separate anions, and the hybrid was given a further start for them only where its notes say so, on one choice of atoms. So a state with several holes may lie lower than any here, by some tenths of an eV or more, which would move or add levels on the valence band's side."], "on DD-RSH-CAM": ["Our DFT code then relaxed the perfect cell and nine of the defect's structures in DD-RSH-CAM, on the same lattice. The perfect cell's atoms moved by up to 0.05 Å, which gained 0.36 eV, and the defect's structures were given the same moves beforehand. The valence-band top and the gap of 7.46 eV are DD-RSH-CAM's by our DFT code for the crystal's own cell, whose atoms were relaxed likewise, but on a k-mesh and with its symmetry kept. That widened the gap by 0.04 eV. DD-RSH-CAM's share of exact exchange falls from 100% at short range to 30% at long range, which is the inverse of the crystal's electronic permittivity, and is half way between at 0.4 Å.", "The study in r²SCAN has these doubts. At a charge of −4, but for the move of the conduction-band bottom to HSE06's, electrons are bound hardly more deeply than in the perfect crystal, if at all, and may lie on the host. So that charge isn't counted. By this method a hole also traps itself in the perfect crystal, by 0.30 eV, so no more than the rest of its depth binds it to the defect. Whether a charge more negative than −2 is stable isn't known, since that turns on an energy that this method can't give. The hybrid started only from its structures and what those became in the other hybrid, so a level beside a charge of −4 isn't settled here either.", "At each structure's end our DFT code searched for a lower electronic state, with the net spin free. The atoms were held in that search, so it can miss a state that is lower only once they have moved. At a charge of +2 the state that counts is that search's, with two unpaired electrons, and lies 0.05 eV below the state with no net spin from which the search began, which is part of its gain on relaxing.", "At a charge of +2 the defect was also relaxed from the structure and spin that it has in HSE06, which gave the state that counts, whose gain on relaxing is from there.", "With r²SCAN, VASP also relaxed the states that are stable or nearly so in a larger supercell, of 168 atoms whose images lie 13.9 Å apart, and corrected them likewise. That changed their energies by −0.14 eV at +1, −0.04 eV at 0, +0.02 eV at −1, +0.04 eV at −2, +0.01 eV at −3 and 0.00 eV at −4. DD-RSH-CAM wasn't run in that cell, and its energies at those charges are given the same changes. Any other charge takes the change of the nearest one that was repeated without a trapped carrier, or of that one's earlier structure where the larger cell chose another. Where its own hole is spread and not trapped, that state takes the change of the one without it.", "It takes more than one electron at once (negative U), and there the charge −3 lies 0.64 eV higher.", "Counting from the valence-band top, the study from r²SCAN's energies, in HSE06's gap of 5.8 eV, has (+1/0) at 0.80 eV; (0/−1) at 2.79 eV; (−1/−2) at 4.01 eV; (−2/−4) at 5.33 eV. That puts (+1/0) 4.98 eV, (0/−1) 2.98 eV, (−1/−2) 1.76 eV and (−2/−4) 0.44 eV below HSE06's conduction-band bottom. That study's energy at a charge of +1 isn't plain r²SCAN's, whose self-interaction tends to spread a carrier. The trapped hole's energy is taken from its orbital, as calculated in the same structure without that carrier. Not all of that study's levels are settled.", "The defect's own relaxation in DD-RSH-CAM gained 0.24 eV at +2, 0.23 eV at +1, 0.09 eV at 0, 0.07 eV at −1, 0.23 eV at −2, 0.26 eV at −3 and 0.27 eV at −4. With self-interaction taken out, the study in r²SCAN traps a hole 0.80 eV from the valence-band top, at a charge of +1. Methods can differ by half an eV or more on such a carrier, even on one structure.", "Of that relaxation, 0.28 eV is the correction for the cell's size, mostly for the ions' polarisation beyond it. The motion and its forces are only those within the cell. By the forces that set off that motion, the phonons' mean energy is 73 meV. That makes the band 0.69 eV wide at half its height in the cold, and 0.74 eV at 300 K. The two states' parabolas cross 1.4 eV up, which is the classical barrier to capture without light. Any error in DD-RSH-CAM's gap passes into these energies. Stiff modes rule the phonons' mean energy, and far softer ones the atoms' motion, so that Huang–Rhys factor can't be trusted. This hybrid's light, as it's calculated here, wasn't checked against measurement.", "The search can miss holes that are trapped on separate anions, and the hybrid was given a further start for them only where its notes say so, on one choice of atoms. So a state with several holes may lie lower than any here, by some tenths of an eV or more, which would move or add levels on the valence band's side."]}, "run_times": ["HSE06 single point, with a search for lower states, in our DFT code, 2 runs (84 atoms): 262 to 397 s each on 8 vCPUs (AMD EPYC, Intel Xeon).", "HSE06 relaxation, with a search for lower states, in our DFT code, 10 runs (84 atoms): 236 to 2,693 s each on 8 vCPUs (AMD EPYC, Intel Xeon).", "HSE06 band edges of the host in our DFT code (14 atoms): 15 s on 16 vCPUs (AMD EPYC).", "HSE06 relaxation of the host's own cell in our DFT code (14 atoms): 46 s on 8 vCPUs (Intel Xeon).", "HSE06 band edges of the host in our DFT code (14 atoms): 40 s on 8 vCPUs (AMD EPYC).", "DD-RSH-CAM single point, with a search for lower states, in our DFT code, 2 runs (84 atoms): 283 to 423 s each on 8 vCPUs (AMD EPYC, Intel Xeon).", "DD-RSH-CAM relaxation, with a search for lower states, in our DFT code, 11 runs (84 atoms): 471 to 4,947 s each on 8 vCPUs (AMD EPYC, Intel Xeon).", "DD-RSH-CAM band edges of the host in our DFT code (14 atoms): 22 s on 16 vCPUs (AMD EPYC).", "DD-RSH-CAM relaxation of the host's own cell in our DFT code (14 atoms): 86 s on 8 vCPUs (AMD EPYC).", "DD-RSH-CAM band edges of the host in our DFT code (14 atoms): 120 s on 8 vCPUs (Intel Xeon).", "HSE06 single point of a reference in our DFT code, 2 runs (2 to 4 atoms): 21 to 26 s each on 8 vCPUs (AMD EPYC).", "r²SCAN single point, with a search for lower states, in our DFT code, 6 runs (84 atoms): 35 to 117 s each on 8 vCPUs (AMD EPYC, Intel Xeon).", "r²SCAN single point of a reference in our DFT code, 2 runs (2 to 4 atoms): 3 to 4 s each on 8 vCPUs (AMD EPYC).", "G₀W₀ of the host in our DFT code (14 atoms): 20 s on 16 vCPUs (Intel Xeon).", "G₀W₀ of a doped supercell in our DFT code, 3 runs (84 atoms): 87 to 163 s each on 16 vCPUs (Intel Xeon)."]}